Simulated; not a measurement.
{"formula": "Sb2O3", "space_group": "P2_12_12_1", "property": "effective masses", "method": {"name": "r²SCAN without spin–orbit coupling or phonons, as the bare bands' conductivity masses, averaged over each edge's carriers at 300 K", "program": "The DFT code and BoltzTraP2 26.3.1", "known_error": "In our tests against HSE06 with spin–orbit coupling, r²SCAN's mean masses were 8% off for the electrons of 12 semiconductors and 13% off for the holes of nine, which were mostly too light."}, "notes": ["A carrier's mass is the harmonic mean over directions.", "The distance to the next band is the least at one k-point, among the states within 0.1 eV of the edge.", "Spin–orbit coupling on its heavy atoms can change the masses markedly.", "Coordinates of k are in the reciprocal axes of the conventional cell.", "The remaining notes are on the crystal's structure and ground state.", "The measured crystal that matches it was made under high pressure, and may be only metastable at normal pressure.", "A real form can lie above another if it is made at high pressure or temperature. DFT can also misrank two forms, as r²SCAN puts rutile above anatase, and hcp Co above bcc.", "The gap in r²SCAN is typically 20 to 30% too narrow, by our tests."], "caution": "The crystal's structure or ground state is in some doubt; see the notes after the results.", "structure": {"cell": {"a": 7.611, "b": 7.719, "c": 11.809}, "sites": [["Sb", "4a", 0.0078, 0.012, 0.243], ["Sb", "4a", 0.0377, 0.566, 0.7617], ["Sb", "4a", 0.222, 0.2905, 0.485], ["Sb", "4a", 0.2312, 0.2421, 0.0168], ["O", "4a", 0.0146, 0.3598, 0.3922], ["O", "4a", 0.0654, 0.6848, 0.614], ["O", "4a", 0.0612, 0.2188, 0.1432], ["O", "4a", 0.1358, 0.7649, 0.8504], ["O", "4a", 0.1556, 0.4831, 0.9905], ["O", "4a", 0.2555, 0.4275, 0.7474]], "relaxed_in": "r²SCAN", "starting_structure": "a measured one from the Crystallography Open Database"}, "values": {"electron_mass_mₑ": 0.69, "electron_masses_by_direction_mₑ": {"along a": 0.37, "along c": 0.93, "along b": 1.8}, "electron_density_of_states_mass_mₑ": 0.81, "effective_density_of_conduction_states_at_300_K_per_cm3": 1.8e+19, "conduction_bottom_at": "Γ", "distance_to_the_next_conduction_band_eV": 0.22, "hole_mass_mₑ": 2.3, "hole_masses_by_direction_mₑ": {"along a": 1.6, "along c": 1.8, "along b": 8.4}, "hole_density_of_states_mass_mₑ": 4.1, "effective_density_of_valence_states_at_300_K_per_cm3": 2.1e+20, "valence_top_at": "near k = (0.39, 0, 0)", "distance_to_the_next_valence_band_eV": 0.0}, "ground_state": {"method": "r²SCAN", "program": "dft", "energy_above_hull_meV_per_atom": 33, "magnetic_order": "none"}, "notes_on_the_results": {"notes": ["The remaining notes are on the crystal's structure and ground state.", "Its volume ends 5% larger than in the measured structure from which it began, which is beyond the usual error.", "The crystal lies 33 meV per atom above another structure of this formula, a measured one (COD 9007609) in space group Fd-3m, made of separate Sb₄O₆ molecules."]}, "run_times": {"this_property": ["r²SCAN single point with band energies, 6 runs (40 atoms, 18 k-points): from 30 s (bands at 24 k-points) to 4.0 min (bands at 320 k-points) on 16 vCPUs (AMD EPYC), summing to 14 min.", "r²SCAN single point with band energies (40 atoms, 18 k-points, bands at 1 k-point): 32 s on 4 vCPUs (AMD EPYC).", "BoltzTraP2, band interpolation and Boltzmann transport (40 atoms, 12 bands, 481 irreducible k-points): 9 s on 4 vCPUs (AMD EPYC).", "Together these used 3.9 vCPU-hours."]}}